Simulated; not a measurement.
{"property": "adsorption energy", "adsorbate": "F", "adsorbate_name": "fluorine atom", "adsorbate_formula": "F", "surface": "Ru(0001), with a full layer of H in fcc hollows", "series": ["Adsorption of single atoms on Ru(0001), with a full layer of H in fcc hollows, changing the element", "Adsorption of the radicals CH3, NH2, OH and F on Ru(0001), with a full layer of H in fcc hollows, changing the element", "Adsorption of F on Ru(0001), changing how the surface is ended"], "definition": "The energy of the slab with one adsorbate, less those of the relaxed clean slab and the free adsorbate, so that a negative one means binding. It has no zero-point, thermal or spin–orbit term.", "method": "Plane-wave PAW DFT, with a dipole correction and Gaussian smearing of 0.2 eV, extrapolated to none. r²SCAN+rVV10 relaxed the slabs at a cutoff of 570 eV with a shifted 2×2 mesh, and their energies are single points with a shifted 3×3 mesh. rev-vdW-DF2, vdW-DF2 and RPBE each relaxed the lowest structure and its references again, with no search of its own (so a looser form may be lower in it) and with the slab scaled to its own lattice, at 510 eV (570 for vdW-DF2). The free adsorbate is in a box, at Γ with 0.01 eV of smearing. The DFT code's cutoffs are the middle of a smooth edge, and its single points have its search for lower electronic states. The slab's runs have no spin, and that with the adsorbate was tested for a magnetic state.", "slab": "The slab was cut from the bulk crystal, with 4 atomic layers. The lowest 2 are held at the bulk's places. Its cell has 64 Ru and 16 H, and one adsorbate on one side, which is 0.99 per nm².", "search": "The learned potential PET-MAD with D3 and another learned potential proposed poses from 128 starts and 8 further moves. DFT took a few steps in 9 trials, and went on to relax 6. The search didn't look for reactions with the surface or for sites beneath it, which may lie lower. Starts were put in contact, so a barrier may lie between the gas and a structure here.", "known_errors": "This sort of face wasn't checked against measurements. On others r²SCAN+rVV10 mostly bound small adsorbates too strongly, with mean errors of 23% for atoms, radicals and CO on bare metals, 31% for other molecules there and 41% on bare conducting compounds. Against the RPA on its own structures, on Cu, Ru, Mo and TiN, r²SCAN+rVV10 bound molecules more strongly by 0.42 eV on average (44%, in 38 cases), and atoms and radicals by 0.45 eV (12%, in 17). rev-vdW-DF2 did so by 21% and 13%. In 70 random cases, two searches that were at least as thorough as this one differed by over 0.05 eV in five (by up to 1.2 eV, or about 50%), and in a sixth only one of them found a minimum with the molecule whole. So a lower structure is missed in a few per cent or more. In 25 cases, 1.3 to 2 times the area moved the energy by 0.02 eV on average (1%), and 0.19 at most. On ten metallic faces two more held layers moved CO's and O's energies by 0.06 eV on average (2%), and by 0.13 at most.", "adsorption_energy_eV": {"r²SCAN+rVV10": -2.86, "rev-vdW-DF2": -3.09, "vdW-DF2": -2.89, "RPBE": -2.61}, "the_same_from_half_of_F2_eV": {"r²SCAN+rVV10": -2.0, "rev-vdW-DF2": -1.91, "vdW-DF2": -1.98, "RPBE": -1.62}, "lower_product_from_another_start": {"about": "So in r²SCAN+rVV10 the whole adsorbate is at best metastable. The barrier to this wasn't calculated and may be high, and other products may lie lower.", "binding": "It has become HF (with H from the slab, with no bond to the surface). Within the slab 3 Ru–H bonds opened.", "energy_from_the_same_zero_eV": {"r²SCAN+rVV10": -3.34, "rev-vdW-DF2": -3.59, "vdW-DF2": -3.42, "RPBE": -3.37}}, "in_r²SCAN+rVV10": {"geometry": {"about": "A bond here is a distance within 0.4 Å of the sum of two covalent radii, or 0.3 Å with H.", "binding": "It is bonded to 1 Ru of the surface.", "bonds_to_the_surface": {"adsorbate F to surface Ru (which had 3 H among its neighbours)": {"ang": [1.99], "bond_index_ICOBI": [0.37]}}, "height_of_its_lowest_F_over_the_outermost_Ru_ang": 2.03, "largest_move_in_the_slab_but_for_H_ang": {"Ru": 0.04}, "shortest_distance_to_its_periodic_images_ang": 10.79}, "parts_of_the_energy_eV": {"straining_the_slab": 0.33, "joining_the_two_in_those_shapes": -3.19}, "rVV10's_term_within_the_whole_eV": -0.09, "bader_charges_e": {"net_on_the_adsorbate's_atoms": -0.64, "at_its_closest_bonds_before_and_after": {"surface Ru (which had 3 H among its neighbours)": [0.21, 0.47]}}, "work_function_clean_and_covered_eV": [5.08, 5.57], "d_band_centre_of_the_clean_site_from_the_fermi_level_eV": {"Ru": -1.82}, "moments_muB": {"free_adsorbate": 1.0, "clean_slab": 0.0, "slab_with_the_adsorbate": 0.0, "of_which_on_the_adsorbate_by_hirshfeld": 0.0}, "vibrations": {"about": "Harmonic and unscaled. The slab is fixed but for atoms bonded to the adsorbate (unless 6.5 or more times as heavy as their partner), so some modes are partly the slab's. The zero-point change is with all of it fixed. The adsorbed list has only modes with over 12% of their kinetic energy on the adsorbate. Modes against the surface are rough, and those under 100 cm⁻¹ aren't listed.", "adsorbed_per_cm": [466], "change_of_zero_point_energy_on_adsorption_eV": 0.05}, "other_relaxed_structures": [{"binding": "It is bonded to 3 Ru of the surface, in a hollow with an atom of the next layer beneath it. Within the slab 3 Ru–H bonds formed.", "closest_bonds": ["adsorbate F to surface Ru (which had 3 H among its neighbours), 2.25 Å", "adsorbate F to surface Ru (which had 3 H among its neighbours), 2.25 Å"], "energy_from_the_same_zero_eV": -2.79}], "structure": {"about": "In Å, from the slab's nearest atom, with z along the outward normal.", "cell_ang": [[10.788, 0.0, 0.0], [-5.394, 9.343, 0.0], [0.0, 0.0, 24.0]], "adsorbate": ["F -0.02 0.01 1.99"], "nearest_atoms_of_the_slab": ["Ru 0.00 0.00 0.00", "H -1.65 -0.96 1.04", "H 0.01 1.91 1.04", "H 1.63 -0.94 1.03", "H -2.66 1.54 1.02", "H 2.66 1.53 1.01", "H 0.00 -3.07 1.01", "Ru -1.34 2.34 -0.03", "Ru -2.70 -0.01 -0.03", "Ru 1.35 2.35 -0.03", "Ru -1.36 -2.34 -0.03", "Ru 2.71 -0.01 -0.04", "Ru 1.36 -2.34 -0.04"]}}, "as_the_other_functionals_relaxed_it": {"rev-vdW-DF2": {"lattice_longer_by_percent": 0.5, "bond_from_its_F_to_Ru_ang": 2.01}, "vdW-DF2": {"lattice_longer_by_percent": 3.6, "bond_from_its_F_to_Ru_ang": 2.03}, "RPBE": {"lattice_longer_by_percent": 1.4, "bond_from_its_F_to_Ru_ang": 2.04}}, "orbital_levels_from_the_vacuum_eV": {"about": "An empty level within 1.2 eV of the vacuum is left out.", "r²SCAN+rVV10": {"free_adsorbate": {"highest_filled": -10.74, "lowest_empty": -8.07}}}, "runs_below": "They are those on the slab with its adsorbate, and any that ran out of memory. The references' had like inputs, and are left out with their warnings. The first steps were stopped after six on purpose, which the DFT code can call a failure.", "run_times": ["relaxations with a learned potential, and not DFT (81 atoms): 3 s on one shared H100.", "search for poses with the learned potential PET-MAD-S 1.6.0 and D3 (81 atoms): 347 s on 16 vCPUs (AMD EPYC).", "r²SCAN+rVV10 first steps from several poses in the DFT code, 3 runs (81 atoms): 245 to 557 s each on 8 vCPUs (AMD EPYC).", "r²SCAN+rVV10 relaxation, 4 runs (81 atoms): 79 to 241 s each on 8 vCPUs (AMD EPYC).", "r²SCAN+rVV10 forces at displaced structures, for vibrations, in the DFT code (81 atoms): 1,175 s on 8 vCPUs (AMD EPYC).", "r²SCAN+rVV10 single point (81 atoms): 923 s on 16 vCPUs (AMD EPYC).", "r²SCAN+rVV10 single point, 2 runs (81 atoms): 241 to 402 s each on 8 vCPUs (AMD EPYC).", "rev-vdW-DF2 relaxation, 2 runs (81 atoms): 79 to 228 s each on 8 vCPUs (AMD EPYC, Intel Xeon).", "rev-vdW-DF2 single point, 2 runs (81 atoms): 64 to 82 s each on 8 vCPUs (AMD EPYC).", "vdW-DF2 relaxation, 2 runs (81 atoms): 113 to 145 s each on 8 vCPUs (AMD EPYC, Intel Xeon).", "vdW-DF2 single point, 2 runs (81 atoms): 58 to 77 s each on 8 vCPUs (AMD EPYC).", "RPBE relaxation, 2 runs (81 atoms): 67 to 111 s each on 8 vCPUs (AMD EPYC).", "RPBE single point, 2 runs (81 atoms): 62 to 99 s each on 8 vCPUs (AMD EPYC)."]}